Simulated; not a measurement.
{"formula": "CaAlOsO6", "space_group": "P-31c", "property": "magnetic ordering temperature, exchange couplings and magnons", "method": {"name": "r²SCAN linear response, with a classical Monte Carlo", "program": "The DFT code and UppASD 6.0.2", "known_error": "Our tests had too few crystals with such spins to give its error, but a weak ferromagnet's temperature can be over ten times too high."}, "notes": ["These values belong to the calculated collinear order, which may well not be the real one, and another order would have others.", "The spins are turned slightly, with all the electrons free to relax, and the energy is mapped on E = −Σ J e·e over pairs of unit vectors, so a positive J favours parallel spins.", "The response is on a k-mesh of 196 points, with 192 empty bands and a smearing of 0.05 eV.", "The Curie–Weiss temperature is much rougher than an ordering temperature, and can have the wrong sign where couplings compete.", "A coupling's neighbours are the number of such pairs that an atom of its first site has, on average.", "The values leave out spin–orbit coupling.", "The remaining notes are on the crystal's structure and ground state.", "Without a U, r²SCAN can turn an insulating oxide or halide with moments into a metal.", "The magnetic orders were compared without spin–orbit coupling, which is strong on Os, and can change which is lowest.", "r²SCAN can give a metal moments that are too large, or that the real one lacks, and can choose the wrong order."], "caution": "Some of these results are doubtful; see the notes after them.", "structure": {"cell": {"a": 4.998, "c": 10.026}, "sites": [["Ca", "2b", 0, 0, 0], ["Al", "2c", "1/3", "2/3", 0.25], ["Os", "2d", "2/3", "1/3", 0.25], ["O", "12i", 0.0012, 0.3754, 0.6465]], "relaxed_in": "r²SCAN", "starting_structure": "a calculated one from the Alexandria database"}, "values": {"curie_temperature_K": 75, "mean_field_temperature_K": 123, "curie_weiss_temperature_K": 123, "model_keeps_the_order": true, "magnon_bandwidth_meV": 98, "spin_wave_stiffness_meV_Å2": 151, "exchange_stiffness_pJ_per_m": 0.56, "mean_spins_with_what_they_induce_μB": {"Os": 0.99}, "chief_couplings": [{"pair": "Os–Os", "distance_Å": 5.0, "neighbours": 6, "J_meV": 5.36}, {"pair": "Os–Os", "distance_Å": 5.78, "neighbours": 6, "J_meV": 0.43}, {"pair": "Os–Os", "distance_Å": 7.64, "neighbours": 6, "J_meV": -0.15}, {"pair": "Os–Os", "distance_Å": 8.66, "neighbours": 6, "J_meV": 0.29}, {"pair": "Os–Os", "distance_Å": 10.0, "neighbours": 6, "J_meV": -0.94}]}, "ground_state": {"method": "r²SCAN", "program": "dft", "energy_above_hull_meV_per_atom": 28, "magnetic_order": "ferromagnetic", "kind_of_order_is_decided_in_this_method": false}, "notes_on_the_results": {"notes": ["In this calculation it is an insulator, with a gap of 0.11 eV. That is judged on a k-mesh, between whose points so narrow a gap may close.", "All of one atom's couplings add up to: Os +31.9 meV. The model fades them out between 7 and 14 Å, and each sum is of the faded ones, though the chief couplings are given whole.", "In the model this order is stable against every small turn, so no spiral, canting or other order lies lower.", "The magnons are from linear spin-wave theory without anisotropy. Their stiffness is the geometric mean of three principal values that run from 43 to 280 meV Å².", "In our tests this response put near neighbours' couplings up to about 4 meV too far in favour of the order that it started from. With couplings as weak as these, that can decide whether the order is stable, and raise its temperature and its magnons' energies and speeds.", "Moments this small change their size as they turn, which the model leaves out, so the temperatures may be wrong by a factor of two or more.", "The remaining notes are on the crystal's structure and ground state.", "The magnetic order is undecided, since the lowest states are too close to rank with confidence.", "The Os ions lie on a symmetry axis and, by a rough count from the net moment, may have their d level partly filled, and no run started from a Jahn–Teller distortion that alternates from ion to ion. So r²SCAN could have missed a gap that needs such a distortion, or an order of the orbitals or charges.", "Spin–orbit coupling takes the ground state's density of states at the Fermi level from 0.11 to 0.18 per eV per atom."]}, "run_times": {"this_property": ["r²SCAN single point (18 atoms, 75 k-points, spin-polarised, light settings): 19 s on 4 vCPUs (Intel Xeon).", "r²SCAN single point with exchange couplings (18 atoms, 196 k-points, spin-polarised): 6.9 min on 16 vCPUs (Intel Xeon).", "UppASD, classical Heisenberg Monte Carlo temperature scan with the model's ground state and spin waves (2 spins and 110 couplings per cell, supercells of some thousands of spins): 37 s on 16 vCPUs (AMD EPYC).", "Together these used 2.0 vCPU-hours."]}}